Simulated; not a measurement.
{"guest": "P", "face": "W(100)", "about": "P on the face and between the atoms under it. That bears on whether it gathers at the face of a growing film of W, or is buried in it.", "coverage": "1 P atom in the cell, or 1.2 on each nm²", "method": "Plane-wave PAW DFT in VASP 6.6.1, with its usual datasets at 450 eV. rev-vdW-DF2 made the structures, from the proposals of the learned potential PET-MAD. RPBE, BEEF-vdW and r²SCAN+rVV10 are single points on those, with all lengths scaled to each one's own lattice. The face is an ideal one, in a small cell with no other defect, and energies are electronic unless they say otherwise. The slab is W56, 9.4 Å thick with its lowest 16 atoms held, in a cell of 0.81 nm² by 23 Å. Its k-mesh is 3×3 for structures and 4×4 shifted for energies, which are extrapolated from a Gaussian smearing of 0.2 eV, and have a dipole correction. The slab's runs have no spin, and each state was tested for a magnet from one start in rev-vdW-DF2. Against rev-vdW-DF2's, lengths are +0.8% in RPBE, +0.5% in BEEF-vdW, -0.1% in r²SCAN+rVV10. A depth is measured from the surface that a ball of radius 4 Å traces as it rolls over the film's nuclei. An atom is on the face where that is negative, shallow down to 2.15 Å, and deep from there to 4.3 Å.", "search": "PET-MAD relaxed 117 starts of the atom, on the face and under it, and found 9 minima that leave the other atoms on their sites. DFT relaxed the lowest few of each zone, and also started in up to three shallow holes where PET-MAD has no minimum. A zone's state is the lowest that ended there. Any structure in which whole planes of the film had slid was set aside, even if lower, since these values are for the unfaulted film. PET-MAD then tried 96 bands between near minima, and 48 pushes of the atom. A top is the highest saddle that DFT converged on the lowest route that was found between two states, and was followed down on both sides. A route may begin at any site on the face whose depth is less than −0.8 Å, since moves along the face are taken to be easier. A lower state or route may exist, and a hop this near the face needn't have the bulk's barrier. Last, as a test, each buried state with a film atom over 0.6 Å off its clean site was shaken at random, by about 0.08 Å an atom, and relaxed again. One such shake can miss an unstable state.", "known_errors": ["Our check against measurements, mostly quoted ones, had only lone atoms in pure metals, with no halogen and only two on a lattice site. It added the interstitials' zero-point energies. For the deepest H's energy against the enthalpy of solution in the bulk, in 14 cases (H), rev-vdW-DF2 was off by a mean 0.11 eV (24% of their mean size), and by 21% in the changes between them, which met our mark. The first figure is 42% in RPBE, 52% in BEEF-vdW and 23% in r²SCAN+rVV10. For the face's state against the deepest, beside the enthalpy of segregation, in 15 cases (C, S, Si and H), rev-vdW-DF2 was off by a mean 0.29 eV (23% of their mean size), and by 56% in the changes between them, which missed our mark. The first figure is 25% in RPBE, 25% in BEEF-vdW and 30% in r²SCAN+rVV10. Those on a lattice site were off by 0.70 eV (50%) and 0.75 eV (79%), against measurements that we had marked beforehand as weak.", "For the barriers against measured ones, most of which are of diffusion in the bulk and were set beside the inner hop's, in 15 cases (C, H, N and O), rev-vdW-DF2 was off by a mean 0.24 eV (18% of their mean size), and by 34% in the changes between them, which missed our mark. The first figure is 17% in RPBE, 19% in BEEF-vdW and 19% in r²SCAN+rVV10.", "In random samples, the differences between a case's states and tops moved by a mean 0.01 eV (1% of their mean size) and at most 0.10 eV, in 174 cases, with two more k-points each way in rev-vdW-DF2. Lone atoms' formation energies then moved by a mean 0.01 eV (1% of their mean size) and at most 0.14 eV, in 171 cases. The Bader charges' grid wasn't tested.", "Our DFT code, a second code with its own datasets, differed on the energies between states and tops by a mean 0.02 eV (1% of their mean size) and at most 0.14 eV, in 122 cases, and in r²SCAN+rVV10 by a mean 0.02 eV (1% of their mean size) and at most 0.15 eV, in 122 cases. It didn't repeat the formation energies.", "On lattice sites, a larger slab moved those differences in rev-vdW-DF2 by a mean 0.11 eV (13% of their mean size) and at most 0.53 eV, in 18 cases, and the formation energies by a mean 0.09 eV (5% of their mean size) and at most 0.59 eV, in 20 cases.", "Between the atoms, a larger slab moved those differences in rev-vdW-DF2 by a mean 0.08 eV (4% of their mean size) and at most 0.37 eV, in 9 cases, and the formation energies by a mean 0.05 eV (4% of their mean size) and at most 0.20 eV, in 9 cases.", "With three times the starts, on the same potential, 1 of 119 states and 1 of 15 tops were new or over 0.05 eV lower."], "states": {"on the face": {"formation_energy_eV": {"from": "PH3 less 3/2 H2, in the gas", "rev-vdW-DF2": -3.47, "RPBE": -3.02, "BEEF-vdW": -3.35, "r²SCAN+rVV10": -3.62, "range": "0.60 eV, 18% of their mean size", "signs": "agree"}, "in_rev-vdW-DF2": {"depth_Å": -1.75, "height_over_the_clean_face's_outermost_atoms_Å": 1.1, "nearest_neighbours_Å": {"W": [2.51, 2.51, 2.52, 2.53, 2.6]}, "bader_charge_e": -0.93, "largest_move_of_a_film_atom_Å": 0.41, "strain_energy_of_the_film_without_its_guests_on_the_structures_mesh_eV": 0.37, "wavenumbers_cm-1": "275 290 292", "it_and_its_neighbours_Å": "P 0.00 0.00 1.10; W -2.25 0.17 0.01; W 2.26 0.17 0.01; W 0.00 2.26 -0.01; W 0.00 -2.30 0.04; W 0.00 0.06 -1.50"}}, "shallow": "No minimum was found that leaves the other atoms on their sites. DFT's starts there ended 3 on the face and 1 with one of the film's atoms moved by over 1.5 Å.", "deep": {"formation_energy_eV": {"from": "PH3 less 3/2 H2, in the gas", "rev-vdW-DF2": 4.69, "RPBE": 4.98, "BEEF-vdW": 4.8, "r²SCAN+rVV10": 5.04, "range": "0.35 eV, 7% of their mean size", "signs": "agree"}, "energy_over_that_on_the_face_eV": {"rev-vdW-DF2": 8.16, "RPBE": 8.01, "BEEF-vdW": 8.15, "r²SCAN+rVV10": 8.65, "range": "0.64 eV, 8% of their mean size", "signs": "agree"}, "in_rev-vdW-DF2": {"depth_Å": 4.09, "height_over_the_clean_face's_outermost_atoms_Å": -4.35, "nearest_neighbours_Å": {"W": [2.18, 2.2, 2.31, 2.33, 2.33, 2.36]}, "bader_charge_e": -1.02, "largest_move_of_a_film_atom_Å": 0.9, "strain_energy_of_the_film_without_its_guests_on_the_structures_mesh_eV": 4.54, "wavenumbers_cm-1": "415 417 619", "it_and_its_neighbours_Å": "P 0.00 0.00 -4.35; W 0.21 0.00 -2.19; W 0.05 0.00 -6.55; W -2.30 0.00 -4.62; W 0.05 2.32 -4.58; W 0.05 -2.32 -4.58; W 2.35 0.00 -4.56"}}}, "barriers": {"from the face to the deep state": "Unknown, which doesn't show that it's high. The search hadn't ended after 90 DFT calculations."}, "doubts": ["Some of these results are doubtful; see the notes after them."], "notes_on_the_results": {"doubts": ["The deep state isn't the lowest that was found. A structure with one of the film's atoms moved by over 1.5 Å lies 3.17 eV lower, in rev-vdW-DF2 on the structures' mesh, and such structures weren't sought for themselves."]}, "run_times": ["rev-vdW-DF2 single points on a crystal at several volumes in VASP (1 atoms): 403 s on 16 vCPUs (AMD EPYC).", "RPBE single points on a crystal at several volumes in VASP (1 atoms): 21 s on 16 vCPUs (AMD EPYC).", "BEEF-vdW single points on a crystal at several volumes in VASP (1 atoms): 228 s on 16 vCPUs (Intel Xeon).", "r²SCAN+rVV10 single points on a crystal at several volumes in VASP (1 atoms): 94 s on 16 vCPUs (AMD EPYC).", "a search with the learned potential PET-MAD, 4 runs (56 to 57 atoms): 36 to 6,691 s each on 16 vCPUs (AMD EPYC, Intel Xeon).", "rev-vdW-DF2 relaxation of a slab in VASP, with the learned potential PET-MAD choosing the steps, 13 runs (56 to 57 atoms): 750 to 4,598 s each on 16 vCPUs (AMD EPYC, Intel Xeon).", "rev-vdW-DF2 single point on a slab in VASP, with Bader's charges by critic2, 3 runs (56 to 57 atoms): 825 to 864 s each on 16 vCPUs (AMD EPYC, Intel Xeon).", "RPBE, BEEF-vdW and r²SCAN+rVV10 single points on a slab in VASP, 3 runs (56 to 57 atoms): 4,018 to 5,602 s each on 16 vCPUs (AMD EPYC, Intel Xeon).", "rev-vdW-DF2 test for spin in VASP (56 atoms): 2,403 s on 16 vCPUs (AMD EPYC).", "rev-vdW-DF2 test for spin, force constants of a guest, and single point without it in VASP, 2 runs (57 atoms): 4,493 to 5,752 s each on 16 vCPUs (AMD EPYC, Intel Xeon).", "rev-vdW-DF2 search for a saddle in VASP, with the learned potential PET-MAD choosing the steps (57 atoms): 3,186 s on 16 vCPUs (AMD EPYC).", "rev-vdW-DF2 relaxations from a saddle's two sides in VASP, with the learned potential PET-MAD choosing the steps (57 atoms): 7,394 s on 16 vCPUs (Intel Xeon).", "rev-vdW-DF2 band between two minima in VASP, with the learned potential PET-MAD choosing the steps (57 atoms): 29,093 s on 32 vCPUs (AMD EPYC).", "rev-vdW-DF2 relaxation of a molecule, and its single points in four functionals, in VASP, 2 runs (2 to 4 atoms): 132 to 197 s each on 16 vCPUs (AMD EPYC)."]}